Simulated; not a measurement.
{"formula": "DyVO4", "space_group": "I4_1/amd", "property": "orbital make-up of the electronic states", "method": {"name": "r²SCAN, with Löwdin's projections of the states", "program": "our DFT code", "known_error": "In our tests on 61 crystals, our DFT code and VASP agreed within 0.05 eV on a centre and 1 point on a share nine times in ten, but another choice of orbitals often changes a share by 10 to 60% of itself, and typically moves a centre by 0.1 eV, or by 0.3 for an early metal's d and 0.7 for a metal's p."}, "notes": ["Our DFT code projects the states on free atoms' orbitals, made orthogonal by Löwdin's method, and our own script averages over energy, so counts and shares are approximate.", "A shell's centre is the mean energy of the middle 80% of its filled states, over all its element's atoms, and its marks are the means around their 10% and 90% points. Its count includes its share of the bonds, so a formally empty shell has one too.", "What a shell has below the lowest energy that is counted, as in the 2s bands of N, O and F, is left out, so its count can be short.", "Energies are from the valence-band top, and states are counted down to −12 eV. A shell may have gaps between its marks, so its centre is a mean and needn't be a level. Weight in a distant band can pull a mark far out, and the centre too.", "The shares of the highest filled and the lowest empty state are means over any states that are degenerate with them. Those within 0.3 eV can differ, since a flatter band nearby can outweigh that state.", "The rest of the states lies in shells that aren't named, such as most elements' outer s, or in no orbital, as between the atoms. Most metals' empty p shells aren't projected on, so their neighbours' counts and shares take in part of that weight.", "The d shell of Dy is wide enough to take in part of the neighbours' states, so its weight in the filled states can be too high.", "The remaining notes are on the crystal's structure and ground state.", "Dy is calculated as trivalent, with its 4f electrons held in the core, so their moment and levels are left out. Its PAW file is pslibrary's, regenerated with an added f projector that was set by agreement with VASP.", "The gap in r²SCAN is usually too narrow, but the 4f levels that are left out, above all Pr's and Tb's, can really lie inside a wide gap, and make the real one narrower still."], "caution": "The crystal's structure or ground state is in some doubt; see the notes after the results.", "values": {"filled_shells": {"Dy 5d": {"electrons_per_atom": 1.1, "centre_eV": -2.6, "lower_mark_eV": -3.8, "upper_mark_eV": -1.0}, "V 3d": {"electrons_per_atom": 2.9, "centre_eV": -3.01, "lower_mark_eV": -3.8, "upper_mark_eV": -1.9}, "O 2p": {"electrons_per_atom": 4.8, "centre_eV": -1.93, "lower_mark_eV": -3.6, "upper_mark_eV": -0.4}}, "shares_within_0.3_eV_of_the_valence_band_top_percent": {"O 2p": 98, "Dy 5d": 1, "the rest": 1}, "shares_within_0.3_eV_of_the_conduction_band_bottom_percent": {"V 3d": 69, "Dy 5d": 17, "O 2p": 12, "the rest": 1}, "shares_of_the_highest_filled_state_percent": {"O 2p": 99, "the rest": 1}, "shares_of_the_lowest_empty_state_percent": {"V 3d": 71, "Dy 5d": 21, "O 2p": 8, "the rest": 1}}, "structure": {"origin_choice": 2, "cell": {"a": 7.122, "c": 6.269}, "sites": [["Dy", "4a", 0, 0.75, 0.125], ["V", "4b", 0, 0.25, 0.375], ["O", "16h", 0, 0.066, 0.2008]], "relaxed_in": "r²SCAN", "starting_structure": "a measured one from the Crystallography Open Database"}, "ground_state": {"method": "r²SCAN", "program": "our DFT code", "energy_above_hull_meV_per_atom": 0, "magnetic_order_without_4f_moments": "none"}, "notes_on_the_results": {"notes": ["The remaining notes are on the crystal's structure and ground state.", "Learned potentials relaxed some other structures of this formula and put them higher, and DFT didn't calculate them, so one may still be lower."]}, "run_times": {"this_property": ["Our DFT code, r²SCAN single point with density of states (12 atoms, 6×6×6 k-mesh, 12×12×12 k-mesh for the density of states): 11 s on 16 vCPUs (AMD EPYC)."]}}